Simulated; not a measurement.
{"formula": "HgO2", "space_group": "C2/m", "property": "effective masses", "method": {"name": "r²SCAN+rVV10 without spin–orbit coupling or phonons, as the bare bands' conductivity masses, averaged over each edge's carriers at 300 K", "program": "The DFT code and BoltzTraP2 26.3.1"}, "notes": ["A carrier's mass is the harmonic mean over directions.", "The distance to the next band is the least at one k-point, among the states within 0.1 eV of the edge.", "Spin–orbit coupling on its heavy atoms can change the masses markedly.", "Coordinates of k are in the reciprocal axes of the conventional cell."], "caution": "Some of these results are doubtful; see the notes after them.", "values": {"electron_mass_mₑ": 0.6, "electron_masses_by_direction_mₑ": {"at 14° from the normal to the bc plane": 0.37, "at 14° from c": 0.75, "along b": 1.0}, "electron_density_of_states_mass_mₑ": 1.0, "effective_density_of_conduction_states_at_300_K_per_cm3": 2.6e+19, "conduction_bottom_at": "near k = (0.1, 0, −0.4)", "distance_to_the_next_conduction_band_eV": 3.04, "hole_mass_mₑ": 1.0, "hole_masses_by_direction_mₑ": {"along b": 0.63, "at 10° from [101]": 0.89, "at 2° from [10−1]": 6.0}, "hole_density_of_states_mass_mₑ": 2.6, "effective_density_of_valence_states_at_300_K_per_cm3": 1e+20, "valence_top_at": "zone-boundary point k = (0.5, 0.5, −0.5)", "distance_to_the_next_valence_band_eV": 2.59}, "structure": {"cell": {"a": 4.686, "b": 4.914, "c": 4.093, "beta": 115.04}, "sites": [["Hg", "2a", 0, 0, 0], ["O", "4i", 0.4796, 0, 0.313]], "relaxed_in": "r²SCAN+rVV10", "starting_structure": "a calculated one from the Materials Project"}, "ground_state": {"method": "r²SCAN+rVV10", "program": "dft", "energy_above_hull_meV_per_atom": 320, "magnetic_order": "none"}, "notes_on_the_results": {"notes": ["The gap of these bands, 0.71 eV, is well under HSE06's with spin–orbit coupling, 1.85, so their edges may be other states than the real ones, or have other shapes.", "The remaining notes are on the crystal's structure and ground state.", "Another structure of this formula, a measured one (COD 1539442) in space group Pbca, lies 18 meV per atom below the crystal.", "At its size, the gap in r²SCAN+rVV10 is typically 20 to 40% too narrow, by our tests, and can be under half the real one."], "on_the_method": {"known_error": "These bands' gap is far from HSE06's, which our tests don't cover, and a light band's mass can then be off by a factor of two or more."}}, "run_times": {"this_property": ["r²SCAN+rVV10 single point with band energies, 6 runs (3 atoms, 567 k-points): from 6 s (bands at 1 k-point) to 11 s (bands at 290 k-points) on 4 vCPUs (Intel Xeon), summing to 52 s.", "BoltzTraP2, band interpolation and Boltzmann transport (3 atoms, 2 bands, 856 irreducible k-points): 22 s on 4 vCPUs (Intel Xeon).", "Together these used 4.9 vCPU-minutes."]}}